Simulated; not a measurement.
{"formula": "CrMnRu4", "space_group": "Amm2", "property": "relaxed structure and formation energy", "method": {"name": "r²SCAN", "program": "dft", "known_error": "On magnetic metals in our tests, it missed measured formation enthalpies by 0.08 eV per atom and volumes by 2% on average. Its competing phases and elements may have used any of our builds. Put on one zero, their energies agreed within 0.13 meV per atom in nine of ten, but about one magnetic run in fifty ended in another state."}, "notes": ["A learned potential took the relaxation's first steps, and DFT finished it. No distortion of lower symmetry was looked for, except any that an order of spins or orbitals brings, so the crystal may be unstable against one.", "The hull is built from a list of measured and predicted phases of these elements, in the same method. Most of those were relaxed by a learned potential and then loosely by DFT, which in a few left the potential's cell as it was.", "In our tests the cohesive energies of 22 transition metals missed by 0.4 eV per atom on average, and a compound carries its elements' errors in proportion.", "The states at the Fermi level are averaged over about 0.1 eV.", "A label such as Ru1 counts that element's sites, in the structure's order.", "Our list of phases has no other structure of this formula, so none was compared.", "r²SCAN puts the magnetic metals Cr, Fe and Co too low in energy beside many of their compounds, so one that has been made can seem unstable, most of all where that element is among its competing phases. In our tests, the formation energies of CoSb, Co₂P, Zr₂Co, HfCo₂, FeGe, FeSi and Cr₃Si lay about 0.1 to 0.2 eV per atom above measured ones, but those of Pt's alloys with Cr or Fe (CrPt₃, FePt, FePt₃ and Fe₃Pt) lay about as far below.", "r²SCAN can give a metal moments that are too large, or that the real one lacks, and can choose the wrong order."], "values": {"formation_energy_eV_per_atom": 0.038, "energy_above_hull_meV_per_atom": 90, "cohesive_energy_eV_per_atom": 5.28, "band_gap_eV": 0.0, "states_at_fermi_level_per_eV_per_atom": 0.86, "unenhanced_sommerfeld_coefficient_mJ_per_K2_per_mol_of_atoms": 2.02, "density_g_per_cm3": 10.59, "volume_Å3_per_atom": 13.36, "magnetic_order": "antiferromagnetic", "kind_of_order_is_decided_in_this_method": true, "net_moment_μB_per_formula_unit": 0.0, "dimensions_of_bonding": 3, "is_polar": true, "nearest_neighbours_Å": {"Mn–Ru": 2.61, "Cr–Ru": 2.62, "Ru–Ru": 2.62}, "neighbours": {"Cr": "10 Ru (4 at 2.62, 2 at 2.64 and 4 at 2.71 Å) and 2 Cr at 2.72 Å [anticuboctahedron]", "Mn": "10 Ru at 2.61 to 2.73 Å and 2 Mn at 2.72 Å [anticuboctahedron]", "Ru1": "8 Ru (2 at 2.62, 4 at 2.64 and 2 at 2.72 Å), 2 Mn at 2.65 Å and 2 Cr at 2.71 Å [anticuboctahedron]", "Ru2": "4 Mn at 2.61 Å, 6 Ru (2 at 2.62, 2 at 2.70 and 2 at 2.72 Å) and 2 Cr at 2.71 Å [anticuboctahedron]", "Ru3": "4 Cr at 2.62 Å, 6 Ru (2 at 2.62, 2 at 2.70 and 2 at 2.72 Å) and 2 Mn at 2.69 Å [anticuboctahedron]", "Ru4": "8 Ru (2 at 2.62, 4 at 2.64 and 2 at 2.72 Å), 2 Cr at 2.64 Å and 2 Mn at 2.73 Å [anticuboctahedron]"}, "shortest_distances_of_other_pairs_Å": {"Cr–Mn": 3.68}, "lowest_mixture_of_other_formulas": [{"formula": "Ru", "share_of_atoms": 0.583}, {"formula": "CrMn2Ru", "space_group": "Fm-3m", "share_of_atoms": 0.333, "formation_energy_eV_per_atom": -0.155, "structure_is_by_analogy": true}, {"formula": "Cr", "share_of_atoms": 0.083}], "energy_above_that_mixture_meV_per_atom": 90}, "structure": {"cell": {"a": 4.255, "b": 2.72, "c": 13.856}, "sites": [["Cr", "2a", 0, 0, 0], ["Mn", "2b", 0.5, 0, 0.2169], ["Ru", "2a", 0, 0, 0.3311], ["Ru", "2a", 0, 0, 0.6693], ["Ru", "2b", 0.5, 0, 0.5491], ["Ru", "2b", 0.5, 0, 0.8876]], "relaxed_in": "r²SCAN", "before_relaxation": {"source": "a calculated one from the Alexandria database", "space_group": "Amm2", "cell": {"a": 4.225, "b": 2.687, "c": 13.844}, "sites": [["Cr", "2a", 0, 0, 0], ["Mn", "2b", 0.5, 0, 0.2216], ["Ru", "2a", 0, 0, 0.3331], ["Ru", "2a", 0, 0, 0.6679], ["Ru", "2b", 0.5, 0, 0.5557], ["Ru", "2b", 0.5, 0, 0.8883]]}}, "notes_on_the_results": {"notes": ["The formation energy is relative to antiferromagnetic bcc Cr, antiferromagnetic δ-Mn (lower in r²SCAN than its usual form) and hcp Ru."]}, "run_times": {"relaxation_and_ground_state": ["The learned potential PET-OMat, first guess at the structure, which DFT may not use (6 atoms): 9 s on 4 vCPUs (AMD EPYC).", "r²SCAN single point, 2 runs (6 atoms, spin-polarised): 36 s (120 k-points) and 51 s (400 k-points, light settings) on 4 vCPUs (AMD EPYC).", "r²SCAN relaxation, 5 runs (spin-polarised): from 27 s (6 atoms, 480 k-points, 7 steps) to 88 s (12 atoms, 594 k-points, 4 steps) on 16 vCPUs (AMD EPYC), summing to 4.3 min.", "r²SCAN single point, 8 runs (spin-polarised): from 15 s (6 atoms, 400 k-points, light settings) to 49 s (6 atoms, 1,080 k-points) on 4 vCPUs (AMD EPYC), summing to 3.3 min.", "r²SCAN single point, 11 runs (spin-polarised): from 8 s (12 atoms, 240 k-points, light settings) to 75 s (12 atoms, 594 k-points) on 16 vCPUs (AMD EPYC), summing to 6.0 min.", "r²SCAN single point with band energies, 2 runs (12 atoms, 594 k-points, spin-polarised): 94 s (bands at 363 k-points) and 1.8 min (bands at 362 k-points) on 16 vCPUs (AMD EPYC).", "Together these used 4.0 vCPU-hours."]}}